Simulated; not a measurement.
{"material": "amorphous In₆₈Si₂₆Al₆ oxide", "nominal_atomic_percent": {"Al": 2.28, "In": 25.86, "O": 61.98, "Si": 9.89}, "how_its_cells_were_made": "The learned potential PET-MAD-S 1.6 cooled 6 melts of about 100 atoms (starting temperature 3700 to 3900 K) at 82 to 87 K/ps, with its pressure corrected to DFT's, to 45% of their starting temperature, and then to 300 K in a few ps. VASP, in r²SCAN+rVV10 without spin, then relaxed each glass's atoms and volume at 0 K. Springs kept the hot anions from pairing. So fast a quench leaves more disorder than a real glass has, and the composition may really crystallise or unmix.", "cell": "Number 3 of 6. One cell's values scatter about the glass's.", "atoms_in_the_cell": {"Al": 3, "In": 25, "O": 62, "Si": 10}, "structure": {"method": "A learned potential's quench, last relaxed in r²SCAN+rVV10 by our DFT code.", "cubic_cell_side_angstrom": 10.766, "positions_angstrom": {"Al": [[0.92, 4.13, 8.23], [4.19, 6.87, 9.86], [8.23, 7.97, 8.13]], "In": [[9.18, 0.76, 2.51], [9.22, 8.01, 4.99], [1.54, 5.88, 0.22], [4.02, 3.59, 10.52], [1.11, 9.66, 6.95], [8.44, 0.04, 5.97], [3.34, 5.96, 6.51], [9.46, 2.5, 7.79], [3.98, 5.8, 2.55], [2.85, 3.22, 3.92], [7.94, 2.59, 0.14], [2.91, 2.32, 7.28], [9.49, 10.49, 9.89], [6.21, 4.87, 8.04], [6.14, 10.47, 2.88], [0.9, 2.5, 10.57], [1.05, 6.54, 3.74], [6.26, 1.64, 8.4], [6.23, 9.9, 10.31], [1.07, 9.71, 2.54], [9.88, 4.0, 4.91], [6.01, 7.92, 5.68], [5.94, 3.0, 2.49], [9.2, 5.49, 9.84], [9.22, 7.88, 1.45]], "O": [[2.86, 9.96, 8.48], [10.27, 9.67, 5.7], [8.84, 4.32, 0.91], [7.4, 0.82, 9.98], [0.56, 9.55, 9.19], [4.33, 0.69, 6.61], [9.69, 1.73, 5.55], [2.05, 4.24, 9.82], [6.0, 3.37, 0.42], [9.08, 0.52, 7.94], [5.15, 8.64, 7.43], [0.99, 2.81, 4.52], [4.08, 7.29, 5.09], [7.0, 9.12, 1.47], [7.75, 6.29, 8.54], [7.88, 4.19, 5.26], [2.69, 5.28, 4.32], [1.18, 2.22, 8.43], [10.55, 6.36, 5.6], [9.48, 2.84, 2.96], [7.28, 1.43, 1.97], [0.71, 3.92, 1.38], [4.83, 0.02, 1.09], [5.94, 4.8, 3.53], [7.74, 8.72, 6.54], [5.14, 10.71, 8.77], [2.59, 7.7, 9.85], [10.41, 3.99, 6.87], [10.17, 3.68, 9.43], [7.48, 6.82, 4.52], [10.37, 8.05, 3.21], [5.38, 1.41, 3.92], [4.68, 3.05, 8.48], [3.13, 9.49, 6.16], [4.98, 9.47, 4.35], [7.55, 3.33, 8.62], [2.29, 4.31, 7.05], [1.69, 7.47, 6.91], [2.11, 6.7, 1.98], [1.49, 0.84, 6.08], [8.01, 10.24, 3.97], [3.88, 3.6, 2.22], [4.49, 6.02, 8.37], [3.99, 5.63, 0.32], [7.6, 6.69, 0.99], [10.4, 6.73, 0.2], [0.39, 5.84, 8.48], [2.33, 9.94, 0.4], [5.46, 7.89, 10.56], [6.68, 1.47, 6.27], [4.21, 2.88, 5.56], [9.88, 7.83, 7.62], [9.88, 1.46, 0.32], [5.85, 5.61, 6.09], [8.09, 8.95, 9.57], [10.15, 5.26, 3.18], [2.6, 0.49, 2.53], [0.15, 0.46, 3.63], [5.29, 7.35, 2.42], [2.92, 1.73, 0.14], [2.21, 8.62, 3.88], [10.03, 9.82, 1.26]], "Si": [[6.3, 7.61, 1.22], [5.22, 1.58, 5.52], [10.0, 4.07, 2.04], [0.24, 6.77, 7.18], [3.26, 0.42, 1.07], [6.85, 5.29, 4.79], [4.23, 9.96, 7.5], [2.06, 9.24, 9.71], [0.42, 1.34, 4.98], [3.54, 8.8, 4.76]]}}, "density": {"method": "The volume that VASP's r²SCAN+rVV10 gave after the learned potential's quench.", "known_error": "It was 4% from the measured density (root mean square) in 45 oxide glasses and dense films.", "g_per_cm3": 5.62}, "thermal_conductivity": {"method": "Calculated by the harmonic theory of Allen and Feldman, in r²SCAN+rVV10 without spin, by our plane-wave PAW DFT code. That relaxed the cell's atoms again at its volume, to 0.003 eV/Å, and found its force constants by perturbation theory, at 500 eV and Γ. They were interpolated to 4×4×4 wavevectors, with the long-ranged forces of the Born charges. A mode's diffusivity sums its couplings to the others by the heat flux, and we gave that sum's delta function a Gaussian's standard deviation of 1.2 meV, which is four spacings of the lower half of the modes. The modes have Bose–Einstein statistics, and the structure is frozen at every temperature. Anharmonicity, the long free paths of sound waves, any electrons' heat and a film's interfaces are left out.", "known_error": "It usually reads low, and it failed its check on films. For about 55 bulk oxide glasses at room temperature, it gave a median 0.8 of the measured value, and 0.65 to 1.1 for eight in ten. About a quarter of those were measured as diffusivities, which we multiplied by our own heat capacities. For 19 oxide and nitride films the median was 0.8 too, but that range was 0.5 to 1.6, and it predicted the changes between one laboratory's films no better than assuming none. In–Zn and In–Ga–Zn oxides read 0.45 to 0.75, and no oxide of Hf or Zr could be checked. Other temperatures are nearly unchecked, and the cold values can be much lower still, as Si₃N₄'s was at 100 K.", "at_300_k_w_per_m_k": 0.707, "along_x_y_and_z_at_300_k_w_per_m_k": [0.697, 0.693, 0.732], "by_temperature_w_per_m_k": {"100 K": 0.393, "150 K": 0.519, "200 K": 0.605, "250 K": 0.665, "300 K": 0.707, "400 K": 0.761, "500 K": 0.791, "600 K": 0.809}}, "dielectric_response": {"method": "Perturbation theory in r²SCAN+rVV10 by our DFT code, on a shifted 2×2×2 mesh, with the ions' part from the harmonic modes at Γ. One soft mode can dominate that part in a cell.", "known_error": "These weren't themselves checked against measurements. In 356 oxide cells both constants were a median 2% above those of a method in VASP, whose static constant erred by about 25% against measured oxides. That one was 1.6 to 1.8 times too high for five of nine films with much La or Zr, and only 0.4 to 0.6 of the four highest measured constants, those of Nb₂O₅, SrTa₂O₆, LaLuO₃ and a bismuth borate.", "electronic_dielectric_constant": 3.73, "static_dielectric_constant": 13.0, "mean_born_charges_e": {"Al": 2.85, "In": 3.27, "O": -1.99, "Si": 3.31}}, "run_times": ["r²SCAN+rVV10 relaxation, perturbation theory with a field and Allen–Feldman sums in our DFT code (100 atoms): 510 s on 16 vCPUs (AMD EPYC)."]}